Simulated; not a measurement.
{"formula": "Ta2RuPtSn2", "space_group": "I-42d", "property": "lattice thermal conductivity", "of": {"temperature_K": 600}, "method": {"name": "the phonons' Boltzmann equation with three-phonon, four-phonon and isotope scattering, and wave-like tunnelling between branches, on forces from r²SCAN", "program": "The DFT code, phono3py 4.13 and FourPhonon 1.3, with our own scripts for the force constants", "known_error": "In our test of r²SCAN near 300 K on 44 crystals that are bonded in three dimensions, it lay typically 13% above single crystals' measured values and 50% above polycrystals', and one in ten was off by a factor of 2."}, "notes": ["The crystal is taken as perfectly ordered, and any mixing of its elements on one kind of site, as in a solid solution, would usually lower the conductivity, and greatly if their masses differ widely.", "The conductivity is a mean over directions, for the perfect lattice as it is at 0 K, whether or not that survives to this temperature.", "The force constants were fitted to the forces in 118 randomly displaced supercells, with Born charges found by perturbation theory with r²SCAN.", "The strongest bonds set the cubic forces' share, which says little of a loosely held atom.", "The carriers' medians are weighted by the heat that each mode carries, and that of the free path needn't be the product of the other two. These medians follow whichever modes still carry the heat, so more scattering can raise them.", "Branches are counted from the lowest at each wavevector.", "The phonons' mesh has 810 wavevectors, and a listed mode's share of the heat is that of all its equivalent wavevectors together. The modes nearest Γ also stand for the longer waves that the mesh misses, so their shares, and those of the lowest frequencies, depend on the mesh.", "Tunnelling between branches is in the conductivity, and is left out of the shares of the heat and of the medians.", "Wavevectors q are in the reciprocal axes of the conventional cell.", "The values leave out spin–orbit coupling.", "The remaining notes are on the crystal's structure and ground state.", "In an intermetallic compound, boride, carbide or silicide of a transition metal, the gap in r²SCAN can be too wide as well as too narrow."], "values": {"conductivity_W_per_m_K": 6.0, "conductivity_by_axis_W_per_m_K": {"a": 6.1, "b": 6.1, "c": 5.7}, "isotopically_pure_conductivity_W_per_m_K": 6.0, "conductivity_in_100_nm_grains_W_per_m_K": 3.9, "conductivity_by_axis_within_one_100_nm_grain_W_per_m_K": {"a": 4.0, "b": 4.0, "c": 3.7}, "frequency_below_which_heat_is_carried_in_100_nm_grains_cm-1": {"50%": 67, "90%": 133}, "percent_of_heat_by_the_lowest_three_branches_in_100_nm_grains": 69, "lattice_thermal_diffusivity_mm2_per_s": 2.9, "isochoric_heat_capacity_MJ_per_m3_K": 2.06, "heat_carriers": {"median_free_path_nm": 41, "median_speed_km_per_s": 2.4, "median_lifetime_ps": 14, "percent_of_heat_capacity_that_carries_half_the_heat": 1.3}, "frequency_below_which_heat_is_carried_cm-1": {"50%": 55, "90%": 123}, "percent_of_heat_by_frequency_cm-1": {"0 to 20": 8, "20 to 40": 24, "40 to 60": 23, "60 to 80": 19, "80 to 100": 11, "100 to 120": 5, "120 to 140": 5, "140 to 160": 2, "over 160": 3}, "percent_of_heat_by_branch": {"1": 26, "2": 22, "3": 30, "4": 3, "5": 2, "6": 1, "7 to 36": 16}, "modes_that_carry_the_most_heat": [{"branch": 3, "at": "q = (1/9, 0, 1/5)", "equivalent_wavevectors": 8, "frequency_cm-1": 38, "speed_km_per_s": 4.6, "lifetime_ps": 38, "percent_of_heat": 3.9}, {"branch": 3, "at": "q = (1/9, 0, 0)", "equivalent_wavevectors": 4, "frequency_cm-1": 28, "speed_km_per_s": 4.6, "lifetime_ps": 62, "percent_of_heat": 3.9}, {"branch": 3, "at": "q = (0, 0, 1/5)", "equivalent_wavevectors": 2, "frequency_cm-1": 25, "speed_km_per_s": 4.6, "lifetime_ps": 88, "percent_of_heat": 2.4}, {"branch": 1, "at": "q = (1/9, 0, 1/5)", "equivalent_wavevectors": 8, "frequency_cm-1": 19, "speed_km_per_s": 2.4, "lifetime_ps": 87, "percent_of_heat": 2.3}, {"branch": 3, "at": "q = (1/9, 1/9, 1/5)", "equivalent_wavevectors": 8, "frequency_cm-1": 48, "speed_km_per_s": 4.6, "lifetime_ps": 24, "percent_of_heat": 2.2}, {"branch": 2, "at": "q = (1/9, 0, 1/5)", "equivalent_wavevectors": 8, "frequency_cm-1": 20, "speed_km_per_s": 2.5, "lifetime_ps": 65, "percent_of_heat": 1.9}, {"branch": 3, "at": "q = (2/9, 1/9, 1/5)", "equivalent_wavevectors": 16, "frequency_cm-1": 67, "speed_km_per_s": 4.3, "lifetime_ps": 14, "percent_of_heat": 1.9}, {"branch": 3, "at": "q = (1/9, 1/9, 0)", "equivalent_wavevectors": 4, "frequency_cm-1": 40, "speed_km_per_s": 4.6, "lifetime_ps": 34, "percent_of_heat": 1.8}], "heat_capacity_weighted_anharmonic_linewidth_percent_of_frequency": 1.0, "cubic_forces_at_classical_thermal_displacements_percent_of_harmonic": 17, "four_phonon_percent_of_heat_carrying_phonons_scattering": 5, "tunnelling_percent_of_conductivity": 4}, "structure": {"cell": {"a": 6.205, "c": 12.374}, "sites": [["Ta", "8d", 0.2424, 0.25, 0.125], ["Ru", "4a", 0, 0, 0], ["Pt", "4b", 0, 0, 0.5], ["Sn", "8d", 0.7547, 0.25, 0.125]], "relaxed_in": "r²SCAN", "starting_structure": "a calculated one from the Open Quantum Materials Database"}, "ground_state": {"method": "r²SCAN", "program": "dft", "energy_above_hull_meV_per_atom": 0, "magnetic_order": "none"}, "notes_on_the_results": {"notes": ["The conductivity would be 6% higher without four-phonon scattering, and 1% lower in the relaxation-time approximation.", "Our own correction for the longest sound waves, which phono3py's mesh samples poorly, gives 10% of the conductivity.", "The grains' walls are taken to scatter every phonon. The conductivity in grains includes 0.26 W/(m K) of tunnelling, which was calculated again with the walls' scattering added to the modes' widths. The values by axis within one grain include tunnelling.", "Tunnelling isn't calculated again for the mean values without four-phonon scattering and with one isotope of each element, but is held at 0.26 W/(m K).", "By the fitted force constants, the lowest optical mode at Γ is 100 cm⁻¹, moving the atoms mostly perpendicular to c, with 42% of its kinetic energy on Sn, 37% on Pt and 15% on Ta; and the lowest mode of the waves that double the cell, at the zone-boundary point q = (0, 0, 1), is 63 cm⁻¹, moving the atoms mostly perpendicular to c, with 34% of its kinetic energy on Ta, 30% on Sn and 26% on Pt. A mode can be low because its atoms are heavy, so these shares needn't show which atom is held most loosely.", "A separate calculation of its harmonic spectrum, by frozen waves, found no imaginary mode at its own wavevectors."]}, "run_times": {"this_property": ["Drawing of randomly displaced supercells: 2 s on 4 vCPUs (AMD EPYC).", "r²SCAN single point, 112 runs: from 11 s (36 atoms, 12 k-points) to 55 s (60 atoms, 16 k-points) on 16 vCPUs (AMD EPYC), summing to 38 min.", "r²SCAN single point, 10 runs (36 atoms, 9 k-points): 35 to 36 s each on 4 vCPUs, summing to 5.9 min.", "r²SCAN DFPT permittivity and Born charges with their ground state (12 atoms, 5×5×5 k-mesh, further k-points of its own for the field's response): 40 s on 16 vCPUs (AMD EPYC).", "phono3py and FourPhonon, phonon Boltzmann transport with three-phonon scattering and randomly sampled four-phonon processes, after a fit of force constants to given forces (12 atoms, 810 three-phonon q-points): 4.0 min on 16 vCPUs (AMD EPYC).", "Together these used 12 vCPU-hours."]}}